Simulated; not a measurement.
{"formula": "Tl3IBrF", "space_group": "P2_1/m", "property": "relaxed structure and formation energy", "method": {"name": "r²SCAN+rVV10", "program": "our DFT code"}, "notes": ["The values with spin–orbit coupling rest on a further run, with no atom moved. All the others leave it out. In our tests on six compounds, our DFT code and VASP differed by 0.01 eV per atom on average in the coupling's effect on the formation energy.", "The hull is built from a list of measured and predicted phases of these elements, in the same method. Most of those were relaxed by a learned potential and then loosely by DFT, which in a few left the potential's cell as it was.", "Without spin–orbit coupling, which lowers free atoms of Tl, Pb, Bi and Po, the cohesive energy is too high.", "A label such as Tl1 counts that element's sites, in the structure's order.", "Our list of phases has no other structure of this formula, so none was compared.", "Without spin–orbit coupling, the gap in r²SCAN+rVV10 of a halide of Tl or Pb is typically about 10% too narrow.", "With spin–orbit coupling a gap in r²SCAN+rVV10 is usually too narrow, so it needn't be nearer the real one than the gap without."], "structure": {"cell": {"a": 8.296, "b": 4.797, "c": 9.69, "beta": 105.47}, "sites": [["Tl", "2e", 0.0204, 0.25, 0.367], ["Tl", "2e", 0.4624, 0.25, 0.2682], ["Tl", "2e", 0.8103, 0.25, 0.9447], ["I", "2e", 0.2725, 0.25, 0.8094], ["Br", "2e", 0.702, 0.25, 0.5746], ["F", "2e", 0.0815, 0.25, 0.1305]], "relaxed_in": "r²SCAN+rVV10", "before_relaxation": {"source": "a calculated one from the Alexandria database", "space_group": "P2_1/m", "cell": {"a": 8.835, "b": 4.743, "c": 10.472, "beta": 103.33}, "sites": [["Tl", "2e", 0.0055, 0.25, 0.3412], ["Tl", "2e", 0.4887, 0.25, 0.3019], ["Tl", "2e", 0.8111, 0.25, 0.9474], ["I", "2e", 0.2804, 0.25, 0.8086], ["Br", "2e", 0.717, 0.25, 0.5796], ["F", "2e", 0.0661, 0.25, 0.1184]]}}, "values": {"formation_energy_eV_per_atom": -1.178, "energy_above_hull_meV_per_atom": 11, "cohesive_energy_eV_per_atom": 2.99, "band_gap_eV": 2.87, "gap_is_direct": false, "least_direct_gap_eV": 2.93, "density_g_per_cm3": 7.5, "volume_Å3_per_atom": 30.97, "magnetic_order": "none", "formation_energy_with_spin_orbit_eV_per_atom": -1.094, "band_gap_with_spin_orbit_eV": 2.6, "least_direct_gap_with_spin_orbit_eV": 2.66, "dimensions_of_bonding": 3, "is_polar": false, "nearest_neighbours_Å": {"Tl–F": 2.48, "Tl–Br": 3.1, "Tl–I": 3.47}, "neighbours": {"Tl1": "1 F at 2.48 Å, 2 Br at 3.27 Å and 2 I at 3.52 Å [1 more Br at 3.72 Å]", "Tl2": "1 F at 3.09 Å, 3 Br (1 at 3.10 and 2 at 3.32 Å), 2 I at 3.47 Å and 2 Tl at 3.55 Å", "Tl3": "3 F (1 at 2.48 and 2 at 2.73 Å), 1 Br at 3.46 Å, 2 Tl at 3.55 Å and 2 I at 3.57 Å", "I": "6 Tl (2 at 3.47, 2 at 3.52 and 2 at 3.57 Å)", "Br": "6 Tl at 3.10 to 3.46 Å", "F": "5 Tl (2 at 2.48, 2 at 2.73 and 1 at 3.09 Å)"}, "lowest_mixture_of_other_formulas": [{"formula": "TlBr", "space_group": "Pm-3m", "share_of_atoms": 0.333, "formation_energy_eV_per_atom": -0.954, "structure_is_from": "the Materials Project"}, {"formula": "TlI", "space_group": "Cmcm", "share_of_atoms": 0.333, "formation_energy_eV_per_atom": -0.724, "structure_is_from": "the Materials Project"}, {"formula": "TlF", "space_group": "Pbcm", "share_of_atoms": 0.333, "formation_energy_eV_per_atom": -1.889, "structure_is_from": "the Materials Project"}], "energy_above_that_mixture_meV_per_atom": 11}, "notes_on_the_results": {"notes": ["DFT reaches this structure both by itself and after a learned potential has taken the relaxation's first steps. No distortion of lower symmetry was looked for, except any that an order of spins or orbitals brings, so the crystal may be unstable against one.", "Through its 2 I, 2 Br and 1 F, Tl1 shares faces with 2 Tl, edges with 5 Tl, and corners with 8 Tl (Tl–Br/I–Tl 114 to 144°). Through its 2 I, 3 Br and 1 F, Tl2 shares a face with 1 Tl, edges with 8 Tl, and corners with 10 Tl (Tl–Br/F/I–Tl 114 to 160°). Through its 2 I, 1 Br and 3 F, Tl3 shares a face with 1 Tl, edges with 9 Tl, and corners with 6 Tl (Tl–F/I/Br–Tl 123 to 160°).", "The formation energy is relative to hcp Tl, solid I₂, solid Br₂ and F₂ molecules.", "No moments survive from a start with parallel spins.", "The band gap is indirect, from a point near k = (0, 0.46, 0.5) to a point near k = (0.1, 0, −0.46). The least direct gap lies at a point near k = (0, 0.4, 0). Here k is in the reciprocal axes of the conventional cell."], "on_the_method": {"known_error": "On compounds with a large volume per atom in our tests, it missed measured formation enthalpies by 0.06 eV per atom and volumes by 1.7% on average. Its competing phases and elements may have used any of our builds. Put on one zero, their energies agreed within 0.13 meV per atom in nine of ten, but about one magnetic run in fifty ended in another state."}}, "run_times": {"relaxation_and_ground_state": ["The learned potential PET-MAD, first guess at the structure, which DFT may not use (12 atoms): 17 s on 4 vCPUs (AMD EPYC).", "Our DFT code, r²SCAN+rVV10 single point, 3 runs (12 atoms): from 12 s (16 k-points) to 16 s (24 k-points, spin-polarised) on 4 vCPUs (Intel Xeon), summing to 44 s.", "Our DFT code, r²SCAN+rVV10 relaxation, 3 runs (12 atoms): from 6 s (100 k-points, 2 steps) to 12 s (24 k-points, 9 steps) on 16 vCPUs, summing to 29 s.", "Our DFT code, r²SCAN+rVV10 relaxation, 2 runs (12 atoms, 16 k-points): 12 s (2 steps) and 16 s (4 steps) on 4 vCPUs (Intel Xeon).", "Our DFT code, r²SCAN+rVV10 single point with band energies, 3 runs (12 atoms, 32 k-points): from 5 s (bands at 30 k-points) to 14 s (bands at 65 k-points) on 16 vCPUs, summing to 30 s.", "Our DFT code, r²SCAN+rVV10 single point with band energies (12 atoms, 32 k-points, bands at 15 k-points): 22 s on 4 vCPUs (Intel Xeon).", "Our DFT code, r²SCAN+rVV10+SOC single point with band energies, 2 runs (12 atoms, 16 k-points): 11 s (bands at 15 k-points) and 14 s (with a search for the band edges over many further k-points) on 16 vCPUs.", "Together these used 30 vCPU-minutes."]}}